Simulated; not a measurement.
{"formula": "Sr2ZnPdO5", "space_group": "Cmc2_1", "property": "self-trapping of a carrier as a small polaron", "of": {"carrier": "hole"}, "method": {"name": "r²SCAN supercell at one k-point, searched from several distortions in PBEsol, with the carrier's self-interaction avoided by taking its energy from an orbital of the distorted, neutral cell and its forces from a run with a twentieth of it, and corrected for the cell's size", "program": "VASP 6.6.1, with our DFT code for the permittivities, and pydefect 0.10.1 for the correction", "known_error": "In 34 cases in oxides and halides, of which only three were free holes, it agreed with measurement on whether a carrier traps itself."}, "notes": ["The remaining notes are on the crystal's structure and ground state.", "The gap of an oxide of Zn, Cd, In or tetravalent Sn in r²SCAN is often half the real one."], "caution": "Some of these results are doubtful; see the notes after them.", "values": {"trapping_energy_eV": null}, "structure": {"cell": {"a": 3.28, "b": 14.184, "c": 10.296}, "sites": [["Sr", "4a", 0, 0.0998, 0], ["Sr", "4a", 0, 0.1297, 0.3717], ["Zn", "4a", 0, 0.4496, 0.2193], ["Pd", "4a", 0, 0.2174, 0.6521], ["O", "4a", 0, 0.0723, 0.6232], ["O", "4a", 0, 0.2745, 0.0289], ["O", "4a", 0, 0.2989, 0.2735], ["O", "4a", 0, 0.358, 0.678], ["O", "4a", 0, 0.4989, 0.3881]], "relaxed_in": "r²SCAN", "starting_structure": "a calculated one from the Alexandria database"}, "ground_state": {"method": "r²SCAN", "program": "our DFT code", "energy_above_hull_meV_per_atom": 63, "magnetic_order": "none"}, "notes_on_the_results": {"notes": ["The supercell has 90 atoms, and its images lie 10.3 Å apart. In that cell, at one mean-value k-point, away from Γ, VASP relaxed six starting distortions with PBEsol, and then with r²SCAN the two lowest that stayed localised and the likeliest that didn't. In r²SCAN, at that k-point, the undistorted cell's highest filled orbital is 70% on O, 20% on Zn and 8% on Pd, counting only what lies within spheres about the atoms. The hole's level is the energy of the highest filled orbital of the distorted, neutral cell.", "The numbers below aren't settled, and the hole may not be trapped at all, since it is spread over many atoms, and bound only by the correction for the cell's size.", "A localised hole gains only 0.03 eV over a free one at the valence-band top, which is too little to tell whether it traps itself. Its level lies 0.40 eV above that edge, and the distortion costs 0.37 eV of that. In this small cell the hole is on the verge of spreading out, so these numbers are for the lowest-energy structure in which it stayed localised. The true polaron may be a little wider, with a slightly different energy, and its level's depth is less certain than usual.", "19% of its orbital is on one O, with 12% on one Pd and 7% on another O nearby. The first O's bond to Pd, of 2.02 Å, shortens by 0.04 Å, and its 4 bonds to Sr, of 2.54 to 2.59 Å, lengthen by 0.06 Å.", "These energies already include pydefect's correction for the cell's small size, mostly for the ions' polarisation beyond it. It lowers the hole's energy by 0.20 eV and deepens its level by 0.39 eV, but those parts depend on the supercell, and only the totals belong to the crystal. The correction uses a high-frequency permittivity of 4.3 to 7.2 by axis, and a static permittivity of 12.5 to 17.6 by axis.", "A lower state may have been missed, since the starting structures covered three of the five sites of O. The valence-band top is mixed with Zn's 3d levels, which r²SCAN puts too high. That favours a free hole, so the trapping energy may be too low.", "Hopping barrier: not settled, since at a hop's midpoint the carrier spreads too far for this cell to show whether it is still bound."]}, "run_times": {"this_property": ["Our DFT code, r²SCAN single point (18 atoms, 81 k-points): 49 s on 4 vCPUs (Intel Xeon).", "Our DFT code, r²SCAN DFPT Γ-point phonons, permittivity and Born charges with their ground state (18 atoms, 120 k-points, further k-points of its own for the field's response): 76 s on 16 vCPUs (AMD EPYC).", "pydefect, finite-size charge corrections, 10 runs: 2 to 5 s each on 4 vCPUs, summing to 36 s."]}}